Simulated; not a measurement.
{"formula": "Ca2YNbO6", "space_group": "Pc", "property": "band gap under pressure", "method": {"name": "r²SCAN, from cells of slightly less and more volume with the shape and atoms relaxed, at 0 K", "program": "dft", "known_error": "In our tests of r²SCAN on nine mostly stiff crystals without moments, the gap's dE/d ln V was on average 1.0 eV from the measured one and its dE/dP 7 meV per GPa, though a soft crystal's error per GPa can be many times that."}, "notes": ["The remaining notes are on the crystal's structure and ground state.", "In a wide-gap oxide of Ti, V, Nb, Ta, Mo or W, the gap in r²SCAN is typically 0 to 15% below the measured edge of absorption, by our tests."], "caution": "Some of these results are doubtful; see the notes after them.", "structure": {"cell": {"a": 5.54, "b": 5.837, "c": 9.735, "beta": 124.07}, "sites": [["Ca", "2a", 0, 0.1966, 0], ["Ca", "2a", 0.2326, 0.2496, 0.7476], ["Y", "2a", 0.4554, 0.3074, 0.4831], ["Nb", "2a", 0.7357, 0.2421, 0.2506], ["O", "2a", 0.0032, 0.4867, 0.8366], ["O", "2a", 0.0937, 0.067, 0.3165], ["O", "2a", 0.3945, 0.4101, 0.2111], ["O", "2a", 0.515, 0.0568, 0.6774], ["O", "2a", 0.6236, 0.3193, 0.0247], ["O", "2a", 0.8294, 0.1813, 0.4822]], "relaxed_in": "r²SCAN", "starting_structure": "a guess, made by putting other elements into another crystal's structure, and relaxing or resizing it with learned potentials"}, "values": {"gap_slope_with_pressure_meV_per_GPa": 11.1, "gap_slope_with_log_volume_eV": -1.39, "least_direct_gap_slope_with_log_volume_eV": null, "hydrostatic_bulk_modulus_GPa": 125}, "ground_state": {"method": "r²SCAN", "program": "dft", "energy_above_hull_meV_per_atom": 21, "band_gap_eV": 4.29, "magnetic_order": "none"}, "notes_on_the_results": {"notes": ["With 2% less and more volume (steps of 0.02 in ln V), and the shape and atoms relaxed, the pressure changes by +2.57 and −2.42 GPa, which is a bulk modulus of 125 GPa. Each 1% of volume changes a by 0.35%, b by 0.18% and c by 0.46%, and the angles too.", "The r²SCAN gap changes by +25 meV when squeezed and by −31 meV when stretched, so dE/d ln V is −1.39 eV and dE/dP is 11.1 meV per GPa.", "The least direct gap changes by −4 meV when squeezed and by −39 meV when stretched. Those make no single slope. The squeezed side alone gives a dE/d ln V of 0.21 eV and the stretched side −1.93, and neither counts as a result.", "The remaining notes are on the crystal's structure and ground state.", "Another structure of this formula, one from the Materials Project in space group P2_1/c, lies 11 meV per atom below the crystal."]}, "run_times": {"this_property": ["r²SCAN relaxation in a fixed cell, 9 runs (20 atoms, 150 k-points): from 41 s (3 steps) to 82 s (6 steps) on 16 vCPUs, summing to 8.0 min.", "r²SCAN single point with band energies, 3 runs (20 atoms, 36 k-points, bands at 58 k-points): 19 to 27 s each on 16 vCPUs (Intel Xeon), summing to 67 s.", "Together these used 2.4 vCPU-hours."]}}